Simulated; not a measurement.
{"formula": "LaAsS", "space_group": "Pnma", "property": "phonon spectrum", "method": {"name": "harmonic phonons by finite displacements in r²SCAN", "program": "The DFT code for the forces and phonopy 4.13 for the interpolation, with our own scripts for the force constants and sums", "known_error": "In our tests on crystals that r²SCAN makes metals without moments, the entropy at 298 K was typically 2% from the measured one and at worst 13% too low (13 crystals), the highest optical frequency at Γ, without any longitudinal shift, typically 4% and at worst 14% (14), and the zone's boundary wasn't tested."}, "notes": ["The force constants are from frozen waves at 10 distinct wavevectors, on a superlattice that is at least 11 Å across. The softest waves were calculated again with more k-points.", "The electrons are smeared by 0.15 eV, which weakens any anomaly that comes from the Fermi surface.", "The sums over the modes are given whether or not the crystal survives to each temperature, and leave out anharmonicity, thermal expansion and the electrons' part.", "The k-points can move a metal's low modes far: in our tests a denser mesh raised one by half in one metal, and made a large imaginary one real in another.", "An instability that the Fermi surface causes between the calculated wavevectors could be missed, as could a weak one to a uniform strain.", "The Debye temperature is that of a Debye spectrum with the same mean frequency, and can lie far from the usual one, which rests on the sound waves.", "The dispersion's lines are in the reciprocal axes of the conventional cell, and run from Γ up to the wave that doubles the primitive cell. A point with * is interpolated, which is least sure for the lowest branches, and can make a real mode imaginary.", "Wavevectors q are in the reciprocal axes of the conventional cell."], "caution": "Some of these results are doubtful; see the notes after them.", "structure": {"cell": {"a": 17.784, "b": 3.975, "c": 4.083}, "sites": [["La", "4c", 0.1464, 0.25, 0.2305], ["As", "4c", 0.0025, 0.25, 0.6965], ["S", "4c", 0.3142, 0.25, 0.2335]], "relaxed_in": "r²SCAN", "starting_structure": "a calculated one from the Materials Project"}, "values": {"has_imaginary_modes": false, "highest_frequency_cm-1": 279, "optical_frequencies_at_gamma_cm-1": [45, 46, 46, 48, 75, 76, 80, 81, 84, 88, 92, 95, 136, 136, 139, 143, 143, 149, 176, 209, 211, 212, 212, 215, 216, 218, 224, 228, 233, 233, 236, 237, 262], "frequencies_at_zone_boundary_cm-1": {"q = (1/2, 0, 0)": [24, 24, 24, 24, 45, 45, 65, 65, 65, 65, 86, 86, 89, 89, 121, 121, 136, 136, 137, 137, 172, 172, 209, 209, 212, 212, 216, 216, 226, 226, 233, 233, 236, 236, 256, 256], "q = (1/2, 0, 1/2)": [80, 80, 80, 80, 99, 99, 99, 99, 102, 102, 104, 104, 133, 133, 149, 149, 166, 166, 175, 175, 197, 197, 197, 197, 197, 197, 226, 226, 226, 226, 231, 231, 276, 276, 279, 279], "q = (0, 0, 1/2)": [80, 80, 80, 80, 99, 99, 99, 99, 102, 102, 104, 104, 133, 133, 149, 149, 166, 166, 175, 175, 197, 197, 197, 197, 198, 198, 226, 226, 226, 226, 231, 231, 276, 276, 279, 279], "q = (0, 1/2, 0)": [88, 88, 90, 90, 95, 95, 95, 95, 121, 121, 121, 121, 146, 146, 148, 148, 168, 168, 169, 169, 194, 194, 194, 194, 200, 200, 200, 200, 230, 230, 230, 230, 276, 276, 276, 276], "q = (1/2, 1/2, 0)": [89, 89, 89, 89, 95, 95, 95, 95, 121, 121, 121, 121, 147, 147, 147, 147, 169, 169, 169, 169, 194, 194, 194, 194, 200, 200, 200, 200, 230, 230, 230, 230, 276, 276, 276, 276], "q = (0, 1/2, 1/2)": [92, 92, 93, 93, 110, 110, 111, 111, 113, 113, 115, 115, 125, 125, 128, 128, 138, 138, 140, 140, 164, 164, 165, 165, 212, 212, 212, 212, 214, 214, 215, 215, 249, 249, 249, 249], "q = (1/2, 1/2, 1/2)": [92, 92, 92, 92, 111, 111, 111, 111, 114, 114, 114, 114, 126, 126, 126, 126, 139, 139, 139, 139, 164, 164, 164, 164, 212, 212, 212, 212, 215, 215, 215, 215, 249, 249, 249, 249]}, "dispersion_cm-1": {"(ζ, 0, 0)": {"ζ = 0": [0, 0, 0, 45, 46, 46, 48, 75, 76, 80, 81, 84, 89, 92, 95, 136, 136, 139, 143, 143, 149, 176, 209, 211, 212, 212, 215, 216, 218, 224, 228, 233, 233, 236, 237, 262], "ζ = 1/4*": [12, 12, 24, 36, 36, 56, 57, 64, 72, 73, 83, 86, 88, 91, 108, 132, 136, 136, 140, 140, 161, 175, 209, 210, 212, 212, 215, 217, 224, 225, 233, 233, 234, 236, 237, 264], "ζ = 1/2": [24, 24, 24, 24, 45, 45, 65, 65, 65, 65, 86, 86, 89, 89, 121, 121, 136, 136, 137, 137, 172, 172, 209, 209, 212, 212, 216, 216, 226, 226, 233, 233, 236, 236, 256, 256]}, "(0, ζ, 0)": {"ζ = 0": [0, 0, 0, 45, 46, 46, 48, 75, 76, 80, 81, 84, 89, 92, 95, 136, 136, 139, 143, 143, 149, 176, 209, 211, 212, 212, 215, 216, 218, 224, 228, 233, 233, 236, 237, 262], "ζ = 1/4*": [54, 57, 63, 72, 74, 78, 85, 97, 98, 103, 106, 114, 126, 126, 130, 130, 141, 147, 150, 160, 177, 178, 200, 201, 201, 207, 210, 214, 224, 226, 236, 237, 256, 258, 258, 264], "ζ = 1/2": [88, 88, 90, 90, 95, 95, 95, 95, 121, 121, 121, 121, 146, 146, 148, 148, 168, 168, 169, 169, 194, 194, 194, 194, 200, 200, 200, 200, 230, 230, 230, 230, 276, 276, 276, 276]}, "(0, 0, ζ)": {"ζ = 0": [0, 0, 0, 45, 46, 46, 48, 75, 76, 80, 81, 84, 89, 92, 95, 136, 136, 139, 143, 143, 149, 176, 209, 211, 212, 212, 215, 216, 218, 224, 228, 233, 233, 236, 237, 262], "ζ = 1/4*": [49, 58, 65, 70, 73, 76, 81, 87, 92, 97, 103, 106, 121, 126, 129, 139, 143, 148, 155, 162, 173, 173, 204, 205, 206, 215, 217, 222, 223, 225, 231, 233, 249, 252, 261, 267], "ζ = 1/2": [80, 80, 80, 80, 99, 99, 99, 99, 102, 102, 104, 104, 133, 133, 149, 149, 166, 166, 175, 175, 197, 197, 197, 197, 198, 198, 226, 226, 226, 226, 231, 231, 276, 276, 279, 279]}}, "density_of_states": {"bin_width_cm-1": 20, "percent_of_modes": [0, 1, 2, 6, 13, 12, 9, 11, 6, 7, 13, 9, 5, 6]}, "mean_frequency_cm-1": 160, "mean_frequency_by_element_cm-1": {"La": 117, "As": 140, "S": 223}, "debye_temperature_of_the_mean_frequency_K": 307, "widest_gap_cm-1": 0, "zero_point_energy_meV_per_atom": 29.8, "vibrational_free_energy_meV_per_atom": {"50 K": 29, "100 K": 25, "200 K": 6, "298 K": -24, "600 K": -161, "1000 K": -401}, "vibrational_entropy_J_per_K_mol_atoms": {"50 K": 3.3, "100 K": 11.5, "200 K": 25.1, "298 K": 34.2, "600 K": 51.2, "1000 K": 63.8}, "isochoric_heat_capacity_J_per_K_mol_atoms": {"50 K": 7.4, "100 K": 16.3, "200 K": 22.1, "298 K": 23.6, "600 K": 24.6, "1000 K": 24.8}, "isochoric_specific_heat_at_298_K_J_per_g_K": 0.288, "mean_on_site_force_constant_N_per_m": {"La": 127, "As": 96, "S": 97}, "rms_displacement_along_one_axis_at_298_K_Å": {"La": 0.077, "As": 0.088, "S": 0.083}, "rms_displacement_along_one_axis_at_0_K_Å": {"La": 0.034, "As": 0.043, "S": 0.05}, "rms_displacement_by_axis_at_298_K_Å": {"La": {"a": 0.082, "b": 0.072, "c": 0.075}, "As": {"a": 0.085, "b": 0.09, "c": 0.09}, "S": {"a": 0.088, "b": 0.08, "c": 0.082}}}, "ground_state": {"method": "r²SCAN", "program": "dft", "energy_above_hull_meV_per_atom": 0, "magnetic_order": "none"}, "notes_on_the_results": {"notes": ["The zone's boundary is listed only where a wave doubles the cell. The softest mode there has 57% of its kinetic energy on La, 30% on As and 13% on S, and moves the atoms mostly along c.", "The spectrum has no gap wider than 6 cm⁻¹.", "It's calculated as a metal, without LO–TO splitting, so if the real crystal has a gap, the top of each band of modes may be too low.", "The remaining notes are on the crystal's structure and ground state.", "Learned potentials relaxed some other structures of this formula and put them higher, and DFT didn't calculate them, so one may still be lower.", "The ground state's bands, in r²SCAN, touch or overlap only slightly, and that functional can close a real gap."]}, "run_times": {"this_property": ["r²SCAN single point, 76 runs: from 16 s (12 atoms, 384 k-points) to 4.0 min (48 atoms, 96 k-points) on 16 vCPUs (AMD EPYC), summing to 2.4 h.", "phonopy, phonon spectrum and thermal properties from given force constants (12 atoms): 2 s on 4 vCPUs (Intel Xeon).", "phonopy, phonon density of states from given force constants (12 atoms): 1 s on 4 vCPUs (Intel Xeon).", "phonopy, phonon dispersion from given force constants (12 atoms): 2 s on 4 vCPUs (Intel Xeon).", "Together these used 38 vCPU-hours."]}}